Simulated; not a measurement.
{"material": "A free film of wurtzite (P6₃mc) AlN with (10-10) faces, 6 layers of cations thick, in a 2×1 cell, at its crystal's own lattice, with 2 × (NH3 taken up) on each face of the cell", "series": ["A free film of wurtzite (P6₃mc) AlN with (10-10) faces, 6 layers of cations thick, in a 2×1 cell, at its crystal's own lattice, with both faces ended alike. What changes is the ending.", "A free film of wurtzite (P6₃mc) AlN with (10-10) faces, 6 layers of cations thick, in a 2×1 cell, at its crystal's own lattice, with n × (NH3 taken up) on each face of the cell. What changes is the number n.", "A free film of a compound in the phase wurtzite (P6₃mc) with (10-10) faces, 6 layers of cations thick, in a 2×1 cell, at its crystal's own lattice, with 2 × (NH3 taken up) on each face of the cell. What changes is the compound."], "method": "Plane-wave PAW DFT in VASP 6.6.1, with static nuclei and a 600 eV cutoff, on a neutral periodic film of Al24N28H12 with 14 Å of vacuum and a dipole correction. It was cut from the crystal's r²SCAN+rVV10 structure (indexed on a cell of 3.102, 3.102 and 4.970 Å at 90.0°, 90.0° and 120.0°), with a face of 6.203 × 4.970 Å at 90.0°. Energies are on a 2×2 k-mesh that is shifted off Γ. Levels are on a 2×4 one with Γ, which can miss a band's edge, and so are HSE06's energies, as differences from r²SCAN+rVV10's. One-shot HSE06 is HSE06's energy and levels on r²SCAN+rVV10's orbitals, without self-consistency. There is no vibrational energy, substrate or electrode. The learned potential PET-MAD, with an electrostatic term of ours, relaxed 820 arrangements of a face on 2 cuts of the crystal, with the inside held, and then 58 whole films. With its steps, r²SCAN+rVV10 relaxed 2 structures, and this is the lowest that keeps the phase. The others ended +0.17 eV from it. No larger cell was searched, and no other phase unless the film fell into it. Its cations were cut only as they can be in the face's smallest cell. Every atom was free, with no symmetry. The other functionals' values are single points on that structure and on its crystal's. By our own marks, a film keeps its phase if at most a twentieth of its middle layers' bonds break, as few are new, and as vectors they lie within 0.28 Å of the crystal's on average. A bond that moves by over 1.2 Å counts as broken.", "known_errors": ["r²SCAN+rVV10's adsorption energies of water, with no vibrations, against 10 heats measured on oxides' powders: 39% off on average (our mark is 25%), and 10 are too large in size; the changes between them are 59% off (mark 50%), and 26 of 33 go the right way. This missed our marks.", "r²SCAN+rVV10's adsorption energies of water and ammonia, with no vibrations, against 6 from thermal desorption off single faces of TiO2 and MgO: 24% off on average (our mark is 25%), and 5 are too large in size; the changes between them are 40% off (mark 50%), and 6 of 6 go the right way. This met our marks.", "r²SCAN+rVV10's surface energies with water, against 7 measured on powders: 62% off on average (our mark is 25%), and 0 are too large in size; the changes between them are 92% off (mark 50%), and 13 of 17 go the right way. This missed our marks.", "The crystals' ionisation energies in HSE06, one-shot or self-consistent, against 9 from photoemission on oxides and GaN: 7% off on average (our mark is 10%), and 3 are too large in size; the changes between them are 71% off (mark 50%), and 24 of 27 go the right way. This missed our marks.", "A search with twice the effort, from another seed, found a lower form, by over 0.02 J/m², in 3 of 34 films with an ending or moved ions that keep their phase. The largest gain was 0.09 J/m², or 8% of their mean surface energy.", "The records give the forms so found, but a film with no such start may have missed as much.", "With hydrogen on the faces, the levels depend on which of several nearly tied arrangements is lowest. In 33 of our first 94 watered films with several forms, those within 0.1 eV of each other differed by over 0.5 eV in the vacuum's step, and by up to 1.9 eV, or 30% of an ionisation energy.", "In PBEsol, Quantum ESPRESSO's energies for each area differ from VASP's by 1.1% on average, in 82 of our bare films.", "On average over the 39 of our bare AlN films that had both, one-shot HSE06 differs from self-consistent HSE06 by 0.2% in the energy for each area, +0.12 eV (+1.9%) in the ionisation energy and +0.01 eV (+0.3%) in the gap."], "thickness_at_the_crystal's_density_nm": 1.61, "r²SCAN+rVV10_phase": "Of the 48 bonds that its middle has as cut, it has broken 0, and it has made 0 new. As vectors they lie 0.00 Å from the crystal's. The coordination there is 4.0. So it keeps its phase.", "energies": {"about": "The film's energy over that of its crystal and the gases, for the area of its two faces, so it's their mean. The cell takes up 4 NH3, as free molecules at 0 K.", "surface_energy_J_per_m2": {"r²SCAN+rVV10": 0.06, "r²SCAN": 0.013, "PBEsol": 0.008, "LDA": -0.232, "one-shot HSE06": 0.082}, "the_compound's_usual_phase": "wurtzite (P6₃mc)", "the_film's_energy_over_that_phase's_crystal_and_the_gases_meV_per_cation": {"r²SCAN+rVV10": 9.6, "r²SCAN": 2.1, "PBEsol": 1.2, "LDA": -37.2, "one-shot HSE06": 13.1}, "coverage": "6.49 × (NH3 taken up) per nm²", "energy_of_the_change_from_the_bare_film_eV": {"for": "each (NH3 taken up)", "r²SCAN+rVV10": -2.485, "r²SCAN": -2.343, "PBEsol": -2.258, "LDA": -2.594, "one-shot HSE06": -2.197, "methods_agree_on_the_sign": "yes"}}, "r²SCAN+rVV10_stress": {"about": "The film's stress beyond its crystal's, as the mean of its two faces. It's positive where a face would shrink, and x is along the cell's first axis.", "surface_stress_N_per_m": {"xx": -0.85, "yy": -1.1, "xy": 0.0}}, "r²SCAN+rVV10_polarisation": {"cations'_mean_shift_against_the_anions_along_x_y_and_the_normal_A": {"in_the_crystal": [0.0, 0.588, 0.0], "in_the_film's_middle": [0.0, 0.588, 0.0]}, "about_that_shift": "The film's is the crystal's, plus the mean change in each middle cation's offset from the centre of the 5 anions that are its nearest in the unstrained crystal.", "that_shift_in_the_middle_along_the_crystal's_as_percent_of_it": 100}, "levels_eV": {"the_top's_vacuum_over_the_bottom's": {"r²SCAN+rVV10": 0.0, "r²SCAN": 0.0, "PBEsol": 0.0, "LDA": 0.0}, "about_the_edges": "Against the vacuum beside each face. The film's own edges are its last filled and first empty levels, wherever in the film they lie. The crystal's edges are those of the bulk, placed by the mean potential at the middle layers' cations, so they leave out surface states and confinement.", "the_film's_own_edges": {"r²SCAN+rVV10": {"top": {"ionisation_energy": 5.28, "electron_affinity": 1.12}, "bottom": {"ionisation_energy": 5.28, "electron_affinity": 1.11}, "gap": 4.17}, "one-shot HSE06": {"top": {"ionisation_energy": 5.97, "electron_affinity": 1.0}, "bottom": {"ionisation_energy": 5.97, "electron_affinity": 1.0}, "gap": 4.97}}, "the_crystal's_edges": {"r²SCAN+rVV10": {"top": {"ionisation_energy": 5.95, "electron_affinity": 1.04}, "bottom": {"ionisation_energy": 5.95, "electron_affinity": 1.03}, "gap": 4.92}, "one-shot HSE06": {"top": {"ionisation_energy": 6.52, "electron_affinity": 0.92}, "bottom": {"ionisation_energy": 6.51, "electron_affinity": 0.92}, "gap": 5.6}}, "change_in_the_crystal's_ionisation_energy_from_the_bare_film_as_the_faces'_mean": {"r²SCAN+rVV10": -0.3, "one-shot HSE06": -0.29, "methods_agree_on_the_sign": "yes"}}, "r²SCAN+rVV10_structure": {"about": "Coordinations are Hoppe's effective ones, with their weighted bond lengths. An anion's charge is Bader's, with its hydrogens'. A face's anions are those down to 1.2 Å under its outer layer of cations.", "space_group_within_0.05_A": "P2_1", "its_cut_leaves_two_like_faces": true, "the_crystal": {"coordination": 4.0, "bond_A": 1.888, "bader_charge_e": 2.42, "anions": ["4 N on 4 cations at 1.89 Å, -2.42 e"]}, "layers_of_cations_from_the_top": {"coordination": [4.0, 4.0, 4.0, 4.0, 4.0, 4.0], "bond_A": [1.877, 1.888, 1.888, 1.888, 1.888, 1.877], "bader_charge_e": [2.42, 2.42, 2.42, 2.42, 2.42, 2.42]}, "spacings_between_them_A": [2.697, 2.688, 2.687, 2.688, 2.697], "their_changes_from_the_crystal's_percent": [0.4, 0.1, 0.0, 0.1, 0.4], "each_face's_anions_and_any_foreign_ones_inside": {"top": ["2 N on 4 cations at 1.89 Å, -2.41 e", "2 NH on 3 cations at 1.88 Å, -1.64 e", "2 NH2 on 1 cation at 1.83 Å, -0.80 e"], "bottom": ["2 N on 4 cations at 1.89 Å, -2.41 e", "2 NH on 3 cations at 1.88 Å, -1.64 e", "2 NH2 on 1 cation at 1.83 Å, -0.80 e"]}, "cell_A": [[6.203, 0.0, 0.0], [0.0, 4.97, 0.0], [0.0, 0.0, 33.4]], "fractional_positions": {"H": "0.9562 0.4768 0.7905; 0.4562 0.4772 0.7905; 0.6674 0.3051 0.7762; 0.1675 0.3050 0.7762; 0.4968 0.9593 0.7407; 0.9968 0.9593 0.7407; 0.0039 0.4592 0.2593; 0.5039 0.4593 0.2593; 0.8333 0.8049 0.2238; 0.3333 0.8049 0.2238; 0.0446 0.9766 0.2095; 0.5446 0.9766 0.2095", "N": "0.5201 0.3719 0.7674; 0.0202 0.3719 0.7674; 0.4992 0.8765 0.7124; 0.9992 0.8765 0.7124; 0.7519 0.3815 0.6880; 0.2519 0.3815 0.6880; 0.7500 0.8812 0.6339; 0.2500 0.8812 0.6339; 0.5007 0.3815 0.6074; 0.0007 0.3815 0.6074; 0.5002 0.8815 0.5535; 0.0002 0.8815 0.5535; 0.2504 0.3816 0.5269; 0.7504 0.3816 0.5269; 0.2502 0.8815 0.4731; 0.7502 0.8815 0.4731; 0.0003 0.3814 0.4465; 0.5003 0.3814 0.4465; 0.0000 0.8814 0.3926; 0.5000 0.8814 0.3926; 0.7506 0.3811 0.3661; 0.2506 0.3811 0.3661; 0.7488 0.8814 0.3120; 0.2488 0.8814 0.3120; 0.0016 0.3764 0.2876; 0.5016 0.3765 0.2876; 0.9805 0.8718 0.2326; 0.4805 0.8718 0.2326", "Al": "0.0024 0.4953 0.7159; 0.5024 0.4953 0.7159; 0.7497 0.0042 0.6870; 0.2497 0.0042 0.6870; 0.7508 0.4994 0.6344; 0.2508 0.4994 0.6344; 0.5001 0.9999 0.6071; 0.0001 0.9999 0.6071; 0.5004 0.4998 0.5537; 0.0004 0.4998 0.5537; 0.2502 0.9999 0.5267; 0.7502 0.9999 0.5267; 0.2503 0.4999 0.4733; 0.7503 0.4999 0.4733; 0.5002 0.9997 0.4463; 0.0002 0.9997 0.4463; 0.0005 0.4998 0.3929; 0.5005 0.4998 0.3929; 0.7499 0.9992 0.3656; 0.2499 0.9992 0.3656; 0.7510 0.5041 0.3130; 0.2510 0.5041 0.3130; 0.9983 0.9952 0.2841; 0.4983 0.9952 0.2841"}}, "run_times": ["a crystal's r²SCAN+rVV10 relaxation in VASP, with steps from PET-MAD (4 atoms): 162 s on 8 vCPUs (AMD EPYC).", "a search of the faces with the learned potential PET-MAD, 7 runs (24 to 64 atoms): 114 to 335 s each on 16 vCPUs (AMD EPYC, Intel Xeon).", "a film's r²SCAN+rVV10 relaxation in VASP, with steps from PET-MAD, 3 runs (24 to 64 atoms): 207 to 803 s each on 16 vCPUs (AMD EPYC, Intel Xeon).", "relaxations with the learned potential PET-MAD, 4 runs (24 to 64 atoms): 24 to 35 s each on 8 vCPUs (AMD EPYC).", "a film's single points in VASP, in r²SCAN+rVV10, r²SCAN, PBEsol and the LDA, with Bader's charges by critic2, 2 runs (24 to 64 atoms): 264 to 747 s each on 16 vCPUs (AMD EPYC).", "a film's one-shot HSE06 single point in VASP, after one in r²SCAN+rVV10, 2 runs (24 to 64 atoms): 206 to 899 s each on 16 vCPUs (AMD EPYC).", "a crystal's single points in VASP, in r²SCAN+rVV10, r²SCAN, PBEsol and the LDA, with Bader's charges by critic2, 3 runs (4 to 8 atoms): 93 to 229 s each on 8 vCPUs (AMD EPYC).", "a crystal's one-shot HSE06 single point in VASP, after one in r²SCAN+rVV10, 3 runs (4 to 8 atoms): 56 to 110 s each on 8 vCPUs (AMD EPYC).", "a film's HSE06 single point in VASP, after one in r²SCAN+rVV10 (24 atoms): 991 s on 32 vCPUs (AMD EPYC).", "a crystal's HSE06 single point in VASP, after one in r²SCAN+rVV10 (4 atoms): 214 s on 16 vCPUs (AMD EPYC).", "a molecule's r²SCAN+rVV10 relaxation in VASP, and its single points in the other functionals (4 atoms): 344 s on 16 vCPUs (Intel Xeon)."]}